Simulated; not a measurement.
{"formula": "C11H15N3O3", "space_group": "P2_1", "property": "relaxed structure and formation energy", "method": {"name": "r²SCAN+rVV10", "program": "dft", "known_error": "On molecular and organic crystals with hydrogen in our tests, none with a Hubbard U, it put 14 formation energies 0.1 eV per atom below their measured enthalpies, and made volumes 5% too small, on average. Its competing phases and elements may have used any of our builds. Put on one zero, their energies agreed within 0.13 meV per atom in nine of ten, but about one magnetic run in fifty ended in another state."}, "notes": ["The hull is built from a list of measured and predicted phases of these elements, in the same method. Most of those were relaxed by a learned potential and then loosely by DFT, which in a few left the potential's cell as it was.", "The formation energy leaves out zero-point energy, which matters with so much hydrogen.", "The cohesive energy is relative to free atoms, and not to free molecules.", "An organic compound can lie far above the hull and still keep, since its bonds change only over high barriers.", "The groups are judged by their atoms' distances, and leave out bonds to metals.", "A label such as C1 counts that element's sites, in the structure's order.", "The formation energy is relative to graphite, H₂ molecules, O₂ molecules and N₂ molecules.", "Our list of phases has no other structure of this formula, so none was compared.", "In a crystal of molecules, the gap in r²SCAN+rVV10 was typically 35 to 45% narrower than by G₀W₀ in our tests."], "structure": {"cell": {"a": 7.731, "b": 7.178, "c": 10.262, "beta": 104.8}, "sites": [["C", "2a", 0.0056, -0.0066, 0.0122], ["C", "2a", 0.0258, 0.0634, 0.1427], ["C", "2a", 0.1133, 0.7462, 0.6921], ["C", "2a", 0.1218, 0.6423, 0.8211], ["C", "2a", 0.156, 0.5, 0.0817], ["C", "2a", 0.1897, 0.7608, 0.4784], ["C", "2a", 0.2358, 0.4667, 0.6056], ["C", "2a", 0.2853, 0.6457, 0.9148], ["C", "2a", 0.3086, 0.5733, 0.047], ["C", "2a", 0.377, 0.1606, 0.8969], ["C", "2a", 0.4889, 0.5153, 0.2749], ["H", "2a", 0.1207, 0.9353, 0.9855], ["H", "2a", 0.1192, 0.6866, 0.3873], ["H", "2a", 0.1632, 0.4498, 0.1823], ["H", "2a", 0.1346, 0.8995, 0.4803], ["H", "2a", 0.1852, 0.3903, 0.6796], ["H", "2a", 0.1866, 0.4002, 0.5076], ["H", "2a", 0.2556, 0.1173, 0.8236], ["H", "2a", 0.3313, 0.7734, 0.4798], ["H", "2a", 0.3822, 0.4635, 0.6352], ["H", "2a", 0.3661, 0.1177, 0.9965], ["H", "2a", 0.3975, 0.7071, 0.8854], ["H", "2a", 0.3899, 0.3123, 0.8952], ["H", "2a", 0.3715, 0.0291, 0.6704], ["H", "2a", 0.4075, 0.6035, 0.3226], ["H", "2a", 0.4479, 0.3704, 0.2815], ["O", "2a", 0.0684, 0.912, 0.6864], ["O", "2a", 0.2214, 0.1379, 0.3447], ["O", "2a", 0.324, 0.9857, 0.1973], ["N", "2a", 0.1715, 0.6582, 0.5959], ["N", "2a", 0.1989, 0.0613, 0.2333], ["N", "2a", 0.4708, 0.5711, 0.1357]], "relaxed_in": "r²SCAN+rVV10", "before_relaxation": {"source": "a measured one from the Crystallography Open Database", "space_group": "P2_1", "cell": {"a": 7.858, "b": 7.292, "c": 10.518, "beta": 104.66}, "sites": [["C", "2a", 0.0089, 0, 0.0172], ["C", "2a", 0.0246, 0.0682, 0.1437], ["C", "2a", 0.1162, 0.7462, 0.6958], ["C", "2a", 0.1212, 0.6453, 0.8222], ["C", "2a", 0.1499, 0.5049, 0.0761], ["C", "2a", 0.1948, 0.7531, 0.4874], ["C", "2a", 0.2314, 0.465, 0.6138], ["C", "2a", 0.2817, 0.6476, 0.9152], ["C", "2a", 0.3019, 0.5752, 0.0436], ["C", "2a", 0.3867, 0.1571, 0.8998], ["C", "2a", 0.477, 0.5216, 0.2681], ["H", "2a", 0.107, 0.9506, 0.9955], ["H", "2a", 0.123, 0.6959, 0.4101], ["H", "2a", 0.1573, 0.4619, 0.1606], ["H", "2a", 0.1591, 0.8785, 0.4912], ["H", "2a", 0.1851, 0.4037, 0.6785], ["H", "2a", 0.1891, 0.4058, 0.5302], ["H", "2a", 0.2817, 0.1231, 0.835], ["H", "2a", 0.3158, 0.7491, 0.4844], ["H", "2a", 0.3576, 0.4599, 0.6394], ["H", "2a", 0.378, 0.1172, 0.9849], ["H", "2a", 0.379, 0.6978, 0.8928], ["H", "2a", 0.4003, 0.2879, 0.9001], ["H", "2a", 0.4018, 0.0276, 0.6837], ["H", "2a", 0.4092, 0.6057, 0.3056], ["H", "2a", 0.4336, 0.3993, 0.2724], ["O", "2a", 0.0734, 0.9096, 0.688], ["O", "2a", 0.2131, 0.1341, 0.3453], ["O", "2a", 0.3199, 0.9944, 0.2008], ["N", "2a", 0.1745, 0.656, 0.6035], ["N", "2a", 0.1953, 0.0651, 0.2354], ["N", "2a", 0.4617, 0.5707, 0.1312]]}}, "values": {"formation_energy_eV_per_atom": -0.165, "energy_above_hull_meV_per_atom": 278, "cohesive_energy_eV_per_atom": 4.63, "band_gap_eV": 2.12, "gap_is_direct": false, "least_direct_gap_eV": 2.13, "density_g_per_cm3": 1.43, "volume_Å3_per_atom": 8.6, "magnetic_order": "none", "covalent_groups_of_non_metals_per_formula_unit": {"C11H15N3O3": 1}, "dimensions_of_bonding": 0, "is_polar": true, "nearest_neighbours_Å": {"C–H": 1.08, "C–O": 1.24, "O–N": 1.24, "C–N": 1.34, "C–C": 1.37}, "neighbours": {"C1, C5 and C8": "1 H at 1.08 Å and 2 C at 1.37 to 1.42 Å (C–C–C 120 to 122°)", "C2 and C9": "2 C at 1.40 to 1.42 Å and 1 N at 1.35 to 1.42 Å", "C3": "1 O at 1.24 Å, 1 N at 1.34 Å (O–C–N 124°) and 1 C at 1.51 Å", "C4": "3 C (1 at 1.38, 1 at 1.41 and 1 at 1.51 Å)", "C6, C7, C10 and C11": "3 H at 1.08 to 1.10 Å and 1 N at 1.45 to 1.46 Å", "H1, H2, H3, H4, H5, H6, H7, H8, H9, H10, H11, H12, H13, H14 and H15": "1 C at 1.08 to 1.10 Å", "O1": "1 C at 1.24 Å", "O2 and O3": "1 N at 1.24 Å", "N1 and N3": "3 C at 1.34 to 1.46 Å", "N2": "2 O at 1.24 Å (122° apart) and 1 C at 1.42 Å"}, "lowest_mixture_of_other_formulas": [{"formula": "NH3·H2O", "space_group": "Pbca", "share_of_atoms": 0.656, "formation_energy_eV_per_atom": -0.675}, {"formula": "C", "share_of_atoms": 0.344}], "energy_above_that_mixture_meV_per_atom": 278}, "measured": ["Measured at 100 K: a = 7.858 Å, b = 7.292 Å, c = 10.518 Å and β = 104.66° (Fun et al., Acta Crystallographica E, 2009; COD 2221994). The relaxed volume is 5.6% smaller. In the measured cell, the relaxed fractional coordinates put every atom but H within 0.12 Å of its measured place, and every H within 0.26 Å. A measured place of H is often rough, above all where it was found with X-rays, which hardly see H and put it too near the atom that it is bonded to."], "notes_on_the_results": {"notes": ["DFT reaches this structure both by itself and after a learned potential has taken the relaxation's first steps. No distortion of lower symmetry was looked for, except any that an order of spins or orbitals brings, so the crystal may be unstable against one.", "Its volume ends 6% smaller than in the measured structure from which it began. The calculation leaves out thermal and zero-point expansion.", "The strongest bonds, judged by their lengths, form separate C₁₁H₁₅O₃N₃ groups, and the shortest contact between those is H–H at 2.22 Å. Between atoms other than H it is C–O at 3.07 Å.", "No moments survive from a start with parallel spins.", "The band gap is indirect, from a point near k = (0.25, 0, −0.19) to a point near k = (0.08, 0, −0.36). At their nearest, the two edges' k-points lie 0.20 Å⁻¹ apart. The least direct gap lies at a point near k = (0.14, 0.02, −0.31). Here k is in the reciprocal axes of the conventional cell."]}, "run_times": {"relaxation_and_ground_state": ["The learned potential PET-MAD, first guess at the structure, which DFT may not use (64 atoms): 40 s on 4 vCPUs (Intel Xeon).", "r²SCAN+rVV10 single point, 2 runs (64 atoms, 18 k-points, spin-polarised): 15 to 28 s each on 16 vCPUs.", "r²SCAN+rVV10 relaxation, 4 runs (64 atoms): from 11 s (12 k-points, 6 steps) to 49 s (18 k-points, 16 steps) on 16 vCPUs (AMD EPYC), summing to 1.9 min.", "r²SCAN+rVV10 single point with band energies, 3 runs (64 atoms, 18 k-points): from 19 s (bands at 25 k-points) to 37 s (bands at 57 k-points) on 16 vCPUs (AMD EPYC), summing to 76 s.", "Together these used 65 vCPU-minutes."]}}